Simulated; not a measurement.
{"series": "Ions by the loss of NHMe from M(NHMe)(OMe)3, in the gas", "what_changes": "the central atom, M", "about": "These values are gathered from the members' own records, and the series may have further members that aren't given here. A pair of members is compared in the methods that have both. The methods disagree on it if two put it in opposite orders, each by more than any stated margin, and it's otherwise too close to tell if one is within that margin. Signs are counted likewise. A percentage is null where the mean size is within the margin. Agreement between methods doesn't show that they're right.", "quantities": [{"quantity": "the threshold at 0 K of dissociative attachment, with the electron on what is lost, in eV", "methods_and_checks": ["A threshold is the least energy that an electron has to bring for the parts at rest, with no barrier or resonance calculated, and a negative one means that the step gives out energy. Single points in PySCF, in a triple-zeta basis with diffuse functions (quadruple zeta for CCSD(T)), on ωB97X-D3(BJ) structures, with a shared spin–orbit shift and, unless the value is vertical, zero-point energy. A member may never have been made. Each ion has the lowest form that any start reached. Other isomers weren't searched for, and may lie lower. Thresholds of attachment aren't checked against measurements."], "members": [{"member": "e⁻ + Ti(NHMe)(OMe)3 → Ti(OMe)3 + NHMe⁻", "ωB97M-V": 2.64, "PBE0-D3(BJ)": 2.79, "r²SCAN-D4": 2.96, "B2GP-PLYP-D3(BJ)": 2.93}, {"member": "e⁻ + Zr(NHMe)(OMe)3 → Zr(OMe)3 + NHMe⁻", "ωB97M-V": 3.47, "PBE0-D3(BJ)": 3.46, "r²SCAN-D4": 3.38, "B2GP-PLYP-D3(BJ)": 3.55}, {"member": "e⁻ + Hf(NHMe)(OMe)3 → Hf(OMe)3 + NHMe⁻", "ωB97M-V": 3.8, "PBE0-D3(BJ)": 3.73, "r²SCAN-D4": 3.66, "B2GP-PLYP-D3(BJ)": 3.83}], "agreement": {"margin": 0.05, "all methods": {"on_each_member's_sign": {"agree": 3, "disagree": 0}, "on_each_pair's_order": {"agree": 3, "disagree": 0}}, "PBE0-D3(BJ) against ωB97M-V": {"on_each_member's_sign": {"agree": 3, "disagree": 0}, "on_each_pair's_order": {"agree": 3, "disagree": 0}, "mean_difference": 0.0233, "mean_absolute_difference_as_percent_of_the_mean_size": 2.3, "mean_absolute_difference_in_changes_between_members_as_percent_of_their_mean_size": 19.0}, "r²SCAN-D4 against ωB97M-V": {"on_each_member's_sign": {"agree": 3, "disagree": 0}, "on_each_pair's_order": {"agree": 3, "disagree": 0}, "mean_difference": 0.03, "mean_absolute_difference_as_percent_of_the_mean_size": 5.5, "mean_absolute_difference_in_changes_between_members_as_percent_of_their_mean_size": 39.7}, "B2GP-PLYP-D3(BJ) against ωB97M-V": {"on_each_member's_sign": {"agree": 3, "disagree": 0}, "on_each_pair's_order": {"agree": 3, "disagree": 0}, "mean_difference": 0.133, "mean_absolute_difference_as_percent_of_the_mean_size": 4.0, "mean_absolute_difference_in_changes_between_members_as_percent_of_their_mean_size": 22.4}}}, {"quantity": "the threshold at 0 K of dissociative ionisation, in eV", "methods_and_checks": ["A threshold is the least energy that an electron has to bring for the parts at rest, with no barrier or resonance calculated, and a negative one means that the step gives out energy. Single points in PySCF, in a triple-zeta basis with diffuse functions (quadruple zeta for CCSD(T)), on ωB97X-D3(BJ) structures, with a shared spin–orbit shift and, unless the value is vertical, zero-point energy. A member may never have been made. Each ion has the lowest form that any start reached. Other isomers weren't searched for, and may lie lower. The check that follows covers only the members that are marked as within it. On 16 measured thresholds of dissociative ionisation (of halomethanes, three hydrides and three carbonyls), ωB97M-V is off by a mean of 0.25 eV (2.1%), which passes the limit of 3% that was set beforehand, as do its trends."], "members": [{"member": "e⁻ + Ti(NHMe)(OMe)3 → Ti(OMe)3⁺ + NHMe + 2 e⁻", "ωB97M-V": 9.8, "PBE0-D3(BJ)": 9.69, "r²SCAN-D4": 9.62, "B2GP-PLYP-D3(BJ)": 9.71}, {"member": "e⁻ + Zr(NHMe)(OMe)3 → Zr(OMe)3⁺ + NHMe + 2 e⁻", "ωB97M-V": 9.73, "PBE0-D3(BJ)": 9.6, "r²SCAN-D4": 9.5, "B2GP-PLYP-D3(BJ)": 9.72}, {"member": "e⁻ + Hf(NHMe)(OMe)3 → Hf(OMe)3⁺ + NHMe + 2 e⁻", "ωB97M-V": 10.12, "PBE0-D3(BJ)": 9.97, "r²SCAN-D4": 9.91, "B2GP-PLYP-D3(BJ)": 10.09}], "agreement": {"margin": 0.05, "all methods": {"on_each_member's_sign": {"agree": 3, "disagree": 0}, "on_each_pair's_order": {"agree": 2, "disagree": 0, "too_close_to_tell": 1}}, "PBE0-D3(BJ) against ωB97M-V": {"on_each_member's_sign": {"agree": 3, "disagree": 0}, "on_each_pair's_order": {"agree": 3, "disagree": 0}, "mean_difference": -0.13, "mean_absolute_difference_as_percent_of_the_mean_size": 1.3, "mean_absolute_difference_in_changes_between_members_as_percent_of_their_mean_size": 10.3}, "r²SCAN-D4 against ωB97M-V": {"on_each_member's_sign": {"agree": 3, "disagree": 0}, "on_each_pair's_order": {"agree": 3, "disagree": 0}, "mean_difference": -0.207, "mean_absolute_difference_as_percent_of_the_mean_size": 2.1, "mean_absolute_difference_in_changes_between_members_as_percent_of_their_mean_size": 12.8}, "B2GP-PLYP-D3(BJ) against ωB97M-V": {"on_each_member's_sign": {"agree": 3, "disagree": 0}, "on_each_pair's_order": {"agree": 2, "disagree": 0, "too_close_to_tell": 1}, "mean_difference": -0.0433, "mean_absolute_difference_as_percent_of_the_mean_size": 0.4, "mean_absolute_difference_in_changes_between_members_as_percent_of_their_mean_size": 20.5}}}, {"quantity": "the threshold at 0 K of dissociative attachment, with the electron on what remains, in eV", "methods_and_checks": ["A threshold is the least energy that an electron has to bring for the parts at rest, with no barrier or resonance calculated, and a negative one means that the step gives out energy. Single points in PySCF, in a triple-zeta basis with diffuse functions (quadruple zeta for CCSD(T)), on ωB97X-D3(BJ) structures, with a shared spin–orbit shift and, unless the value is vertical, zero-point energy. A member may never have been made. Each ion has the lowest form that any start reached. Other isomers weren't searched for, and may lie lower. Thresholds of attachment aren't checked against measurements."], "members": [{"member": "e⁻ + Ti(NHMe)(OMe)3 → Ti(OMe)3⁻ + NHMe", "ωB97M-V": 2.97, "PBE0-D3(BJ)": 3.15, "r²SCAN-D4": 3.26, "B2GP-PLYP-D3(BJ)": 3.32}, {"member": "e⁻ + Zr(NHMe)(OMe)3 → Zr(OMe)3⁻ + NHMe", "ωB97M-V": 3.61, "PBE0-D3(BJ)": 3.52, "r²SCAN-D4": 3.46, "B2GP-PLYP-D3(BJ)": 3.6}, {"member": "e⁻ + Hf(NHMe)(OMe)3 → Hf(OMe)3⁻ + NHMe", "ωB97M-V": 3.85, "PBE0-D3(BJ)": 3.72, "r²SCAN-D4": 3.69, "B2GP-PLYP-D3(BJ)": 3.82}], "agreement": {"margin": 0.05, "all methods": {"on_each_member's_sign": {"agree": 3, "disagree": 0}, "on_each_pair's_order": {"agree": 3, "disagree": 0}}, "PBE0-D3(BJ) against ωB97M-V": {"on_each_member's_sign": {"agree": 3, "disagree": 0}, "on_each_pair's_order": {"agree": 3, "disagree": 0}, "mean_difference": -0.0133, "mean_absolute_difference_as_percent_of_the_mean_size": 3.8, "mean_absolute_difference_in_changes_between_members_as_percent_of_their_mean_size": 35.2}, "r²SCAN-D4 against ωB97M-V": {"on_each_member's_sign": {"agree": 3, "disagree": 0}, "on_each_pair's_order": {"agree": 3, "disagree": 0}, "mean_difference": -0.00667, "mean_absolute_difference_as_percent_of_the_mean_size": 5.8, "mean_absolute_difference_in_changes_between_members_as_percent_of_their_mean_size": 51.1}, "B2GP-PLYP-D3(BJ) against ωB97M-V": {"on_each_member's_sign": {"agree": 3, "disagree": 0}, "on_each_pair's_order": {"agree": 3, "disagree": 0}, "mean_difference": 0.103, "mean_absolute_difference_as_percent_of_the_mean_size": 3.7, "mean_absolute_difference_in_changes_between_members_as_percent_of_their_mean_size": 43.2}}}]}